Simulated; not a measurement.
{"formula": "Sc5TiAg4", "space_group": "P4/mmm", "property": "electric field gradients and quadrupole couplings", "method": {"name": "r²SCAN", "program": "dft", "known_error": "In our tests on 74 crystals, none a known magnet or with a U, 83 quadrupole couplings lay typically 10% from the measured ones, but small ones can be far off, and in four salts with nearly degenerate d orbitals Fe's Mössbauer splittings were mostly 1.6 to 3 times too large."}, "notes": ["The gradients are those of the magnetic state, whose order, uneven filling of the orbitals or slight distortion can give a site a gradient or an asymmetry that the structure's symmetry forbids. An NQR line leaves out the hyperfine field of that order, which would split it.", "The remaining notes are on the crystal's structure and ground state.", "r²SCAN can give a metal moments that are too large, or that the real one lacks, and can choose the wrong order."], "caution": "Some of these results are doubtful; see the notes after them.", "structure": {"cell": {"a": 3.356, "c": 17.932}, "sites": [["Sc", "1a", 0, 0, 0], ["Sc", "2g", 0, 0, 0.1952], ["Sc", "2g", 0, 0, 0.3935], ["Ti", "1d", 0.5, 0.5, 0.5], ["Ag", "2h", 0.5, 0.5, 0.0971], ["Ag", "2h", 0.5, 0.5, 0.2944]], "relaxed_in": "r²SCAN", "starting_structure": "a calculated one from the Alexandria database"}, "values": {"sites": null}, "ground_state": {"method": "r²SCAN", "program": "dft", "energy_above_hull_meV_per_atom": 32, "magnetic_order": "antiferromagnetic"}, "notes_on_the_results": {"notes": ["The gradients are for atoms at rest. Vzz is the tensor's principal value of largest size, in 10²¹ V/m², and η its asymmetry. C_Q is the size of eQVzz/h, for ⁴⁵Sc, which has spin 7/2 and Q = −220 mb (Stone, IAEA, INDC(NDS)-0833, 2021). A site's number counts its element's sites in the structure's order. None is given as a value, since a gradient at Sc didn't settle.", "The gradient at Sc1 didn't settle, since its Vzz of about −0.01 changes by 0.07 on a coarser mesh of k-points.", "At Sc2, Vzz = −0.177 along c and η = 0, so ⁴⁵Sc has C_Q = 0.944 MHz and its highest NQR line at 0.202 MHz. A coarser mesh of k-points changes it by 13%.", "At Sc3, Vzz = −0.66 along c and η = 0, so ⁴⁵Sc has C_Q = 3.49 MHz and its highest NQR line at 0.747 MHz.", "Vzz at other sites: Ti +0.88, Ag1 −0.19, Ag2 −4.10.", "At another element's site that isn't called unsure, a coarser mesh of k-points may change the gradient by up to a quarter, or by 0.04 × 10²¹ V/m² where it is small."]}, "run_times": {"this_property": ["r²SCAN single point with electric field gradients, 2 runs (20 atoms, spin-polarised): 41 s (256 k-points) and 83 s (484 k-points) on 16 vCPUs (AMD EPYC)."]}}